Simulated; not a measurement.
{"formula": "K2Cd2PuTe4", "space_group": "C2/m", "property": "Bader charges", "method": {"name": "r²SCAN+rVV10, with Bader's analysis of the density", "program": "our DFT code", "known_error": "In our tests on over 100 crystals, our DFT code's and VASP's mean charges of an element differed by 0.01 e in the median, and by about 0.3 e at most, in perchlorates, where our DFT code's match a calculation with all the electrons."}, "notes": ["Sites are numbered by element in the order of the structure's list, and are given only where an element's atoms differ by 0.05 e or more.", "A Bader charge is not an oxidation state: in a salt it's usually smaller, and in an alloy it also counts how the atoms share the space.", "Our own script averages the atoms' charges, and gives any maximum of the density on a bond between two like atoms of a non-metal or metalloid to those atoms.", "Electrons between the atoms, as in an electride, count as an atom's unless the density has a maximum there.", "The values leave out spin–orbit coupling.", "The remaining notes are on the crystal's structure and ground state.", "A partly filled 5f shell has several states in r²SCAN, and a calculation can end in one that is up to 0.1 eV per atom above the lowest, with another gap and another ranking of the magnetic orders. In our tests, r²SCAN's volumes for metals with moments on plutonium ran from 6% too small to 10% too large.", "The ground state's moments on plutonium are the spins alone, without the orbital moments that spin–orbit coupling brings. The real moments on plutonium, and their order, may be quite different, and in many such metals they vanish.", "DFT can miss strong correlation in the 5f bands of plutonium, so the real states at the Fermi level may be quite different.", "r²SCAN+rVV10 can give a metal moments that are too large, or that the real one lacks, and can choose the wrong order."], "caution": "The crystal's structure or ground state is in some doubt; see the notes after the results.", "values": {"mean_charges_e": {"K": 0.81, "Cd": 0.47, "Pu": 1.39, "Te": -0.99}, "charges_of_unlike_sites_e": {"Te1": -0.9, "Te2": -1.08}, "mean_basin_volumes_Å3": {"K": 23.5, "Cd": 22.8, "Pu": 24.4, "Te": 47.9}}, "structure": {"cell": {"a": 16.705, "b": 4.604, "c": 8.494, "beta": 109.05}, "sites": [["K", "4i", 0.125, 0, 0.559], ["Cd", "4i", 0.332, 0, 0.014], ["Pu", "2a", 0, 0, 0], ["Te", "4i", 0.2093, 0, 0.2011], ["Te", "4i", 0.4923, 0, 0.2566]], "relaxed_in": "r²SCAN+rVV10", "starting_structure": "a calculated one from the Alexandria database"}, "ground_state": {"method": "r²SCAN+rVV10", "program": "our DFT code", "energy_above_hull_meV_per_atom": 67, "magnetic_order": "antiferromagnetic", "kind_of_order_is_decided_in_this_method": false}, "notes_on_the_results": {"notes": ["The remaining notes are on the crystal's structure and ground state.", "The magnetic order is undecided, since the lowest states are too close to rank with confidence.", "Spin–orbit coupling takes the ground state's density of states at the Fermi level from 0.29 to 0.23 per eV per atom."]}, "run_times": {"this_property": ["Our DFT code, r²SCAN+rVV10 single point with Bader charges (18 atoms, 216 k-points, spin-polarised): 8.1 min on 16 vCPUs (Intel Xeon)."]}}